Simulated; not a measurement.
{"formula": "Zr6ZnSn2", "space_group": "P-62m", "property": "plasma frequency and Fermi velocity", "method": {"name": "r²SCAN", "program": "The DFT code and BoltzTraP2 26.3.1", "known_error": "In our tests on 28 metals, its plasma frequencies missed the measured ones by 13% in the median and were mostly too high, most of all in the magnets Fe and FeSn, at 1.7 and 2.6 times the measured."}, "notes": ["BoltzTraP2 interpolated the bands from 108 irreducible k-points. The sums over the Fermi surface are at 300 K, without spin–orbit coupling. The plasma frequency is Drude's, unscreened. All electrons are taken to have one mean free path λ, which isn't calculated. Correlations that make electrons heavier are left out."], "structure": {"cell": {"a": 7.788, "c": 3.8}, "sites": [["Zr", "3f", 0.399, 0, 0], ["Zr", "3g", 0.7518, 0, 0.5], ["Zn", "1a", 0, 0, 0], ["Sn", "2d", "1/3", "2/3", 0.5]], "relaxed_in": "r²SCAN", "starting_structure": "a calculated one from the Alexandria database"}, "values": {"plasma_frequency_eV": 2.88, "rms_fermi_velocity_1e5_m_per_s": 2.73, "resistivity_times_mean_free_path_1e-16_ohm_m2": 17.2, "lowest_plasma_frequency_eV": 1.95, "highest_plasma_frequency_eV": 4.15, "resistivity_times_mean_free_path_along_best_axis_1e-16_ohm_m2": 8.32, "resistivity_times_mean_free_path_along_worst_axis_1e-16_ohm_m2": 36.9}, "ground_state": {"method": "r²SCAN", "program": "dft", "energy_above_hull_meV_per_atom": 17, "magnetic_order": "none"}, "notes_on_the_results": {"notes": ["The plasma frequency is 1.95 eV in the ab plane and 4.15 along c, with a root mean square of 2.88. On their own k-mesh, these sums have 0.94 states per eV and atom at the Fermi level.", "The resistivity times λ is 36.9 × 10⁻¹⁶ Ω m² in the ab plane and 8.32 along c, with a harmonic mean of 17.2."]}, "run_times": {"this_property": ["r²SCAN single point with band energies, 2 runs (9 atoms, 250 k-points): 25 s (bands at 49 k-points) and 39 s (bands at 108 k-points) on 4 vCPUs (AMD EPYC).", "r²SCAN single point with band energies (9 atoms, 250 k-points, bands at 320 k-points): 19 s on 16 vCPUs (AMD EPYC).", "BoltzTraP2, band interpolation and Boltzmann transport, 2 runs (9 atoms, 7 bands): 4 s (49 irreducible k-points) and 4 s (108 irreducible k-points) on 4 vCPUs (AMD EPYC).", "Together these used 9.9 vCPU-minutes."]}}